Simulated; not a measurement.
{"step": "RuO3(OH)* + H* → RuO3* + H2O*", "face": "CsCl-type RuSi(110)", "about": "Part of a network of reactions for the thermal atomic layer deposition of RuSi on itself. The slab was cut from the crystal at rev-vdW-DF2's lattice (a = 2.931 Å), and is 6.3 Å thick, with its lowest 50% of atoms held and Ru and Si outermost. In rev-vdW-DF2 it had the lowest surface energy of 8 endings of 5 low-index faces that aren't polar, each in its smallest cell, at chemical potentials midway between those of the film's equilibria with its two neighbouring solids. In rev-vdW-DF2's tests of this slab with Cl, CO and an adatom, a finer k-mesh than the energies' moved an energy of adsorption by up to 0.03 eV (1.5%), a wider cell (where the site was the same) by 0.02 eV (1.1%), and more held layers by 0.04 eV (2.2%), where the percentages are of those energies' mean size. The film is taken to be this form of the crystal, though it may grow in another, or be amorphous.", "method": "Plane-wave PAW DFT in our DFT code. rev-vdW-DF2 made the structures and vibrations, from starts that learned potentials proposed, and r²SCAN+rVV10, optB88-vdW and RPBE are single points on those structures. optB88-vdW is close kin to rev-vdW-DF2, so their agreement shows little, and RPBE has no dispersion, so it binds large fragments too weakly. A star marks what is adsorbed. Each fragment is alone in its cell on a clean face, where a film that grows is crowded and rough. Energies are electronic, with no zero-point energy unless they say so. The slab is Ru32Si32, with its lowest 32 atoms held, in a cell of 0.97 nm² by 22.5 Å, with a dipole correction. Its k-mesh is 2×2 shifted for structures and 3×3 for energies, which are extrapolated from a Gaussian smearing of 0.2 eV. Each energy had a search for lower electronic states. rev-vdW-DF2's also tested for a magnet, and the other methods have spin only where it found one. Wavenumbers are with the slab held still, so by the reduced mass the stretch of a bond to one of its atoms is too low, by up to about half where that atom is much the lighter. Reactants and products are each at their lowest found, and apart, from runs that aren't among those timed here. Atoms count as bonded within 1.22 times the sum of their covalent radii plus 0.1 Å, and hollows of different stacking aren't told apart.", "search": "The learned potential PET-MAD began 36 scans and 80 guesses with the bonds half made, and refined the lowest. Another learned potential climbed from 32 copies of the lowest tops. DFT tried 2 of the lowest paths, and a lower one may exist. Moves between sites and conformers are taken to be faster than the step. One calculator jumped between all these structures, which is the likely cause of any warning on its trajectory's energy.", "known_errors": ["Against 15 barriers of small molecules on Ru, Rh, Ir and NiAl, derived from measurements (three are those of functionals that match molecular beams, one of them RPBE), the mean absolute error was 0.41 eV (46% of the mean size) in rev-vdW-DF2, 0.50 (55%) in r²SCAN+rVV10, 0.35 (39%) in optB88-vdW and 0.16 (18%) in RPBE. On average rev-vdW-DF2 put the 7 from the gas 0.56 eV (77%) too low, the 5 splittings on the surface 0.29 eV (31%) too low and the 3 recombinations 0.28 eV (22%) too high. In rev-vdW-DF2, 29 differences between them of over 0.2 eV (0.87 on average) were 58% off, and 86% had the right sign. So rev-vdW-DF2 missed our pass mark (0.2 eV and 25%, with differences under 50% off and 85% right in sign). RPBE met it. Trends between faces are barely tested. No measured case had a halogen, a precursor or a large ligand, or was on Mo or a silicide.", "In all 26 whole reactions that were checked against tabulated enthalpies (of metal halides, carbonyls and RuO₄), all four methods put the way from the gaseous precursor to the film too far uphill, by a mean 1.6 to 1.9 eV a molecule (47% to 57% of the mean size). Their spread doesn't show this error, and how it's shared among the steps is unknown.", "A random 162 steps were searched again on PET-MAD alone, about three times as hard and from another seed. In rev-vdW-DF2 its top was over 0.1 eV lower (about 14% of a typical barrier) in 24, and that much higher in 11. Only 10 of the lower ones were converged saddles that lead to the products, and those were at most 0.5 eV lower.", "As a test of the program alone, VASP made r²SCAN+rVV10 single points on the same structures for 1099 steps of smaller fragments without spin. Its barriers differed from our DFT code's by a mean 0.004 eV (0.6% of their mean size), and by at most 0.03."], "outcome": "The top is a saddle that was converged on DFT's forces, with a negative curvature along its mode. DFT relaxations from its two sides gave the structures before and after it. Those could stop at 0.05 eV/Å, so either may be a shelf and no true minimum. It's the highest point of a path of several stages, not all of which DFT followed.", "top_above_the_reactants_eV": {"rev-vdW-DF2": 1.86, "r²SCAN+rVV10": 2.06, "optB88-vdW": 2.28, "RPBE": 1.85, "range": "0.43 eV, 21% of their mean size (0.42 eV without RPBE)"}, "rates": {"about": "By transition-state theory, at kT/h over the highest in free energy of the top and the two sides, with no tunnelling, diffusion or count of equivalent paths. Where two fragments meet, a constant is per site, and is to be multiplied by both coverages. The adsorbate's atoms vibrate harmonically on a rigid slab, with imaginary modes and those under 50 cm⁻¹ raised to that, which understates the entropy of what is loosely bound.", "°C": [200, 300, 400], "forward": {"rev-vdW-DF2_zero_point_change_to_the_top_eV": -0.06, "rev-vdW-DF2_prefactor_over_the_top_at_300_°C_per_s": "1.5e+13", "log10_rate_constant_per_s": {"rev-vdW-DF2": [-6.0, -2.6, -0.2], "r²SCAN+rVV10": [-8.2, -4.4, -1.8], "optB88-vdW": [-10.5, -6.3, -3.4], "RPBE": [-6.0, -2.6, -0.2], "range": [4.5, 3.7, 3.2], "range_without_RPBE": [4.5, 3.7, 3.2]}}}, "in_rev-vdW-DF2": {"apart": {"RuO3(OH)*": "Ru to 1 Ru and 3 Si; O to 1 Si (×4)", "H*": "H to 1 Ru", "H2O*": "O to 1 Ru"}, "along_the_path": {"before": {"eV_against_the_top_on_the_structures_mesh": -1.03, "parting_Ru1–O2_Å": 2.24, "forming_O2–H7_Å": 2.84, "bonded": "Ru to 2 Ru and 1 Si; O to 1 Si; O to 1 Ru and 1 Si (×2); H to 1 Ru"}, "top": {"eV_against_the_top_on_the_structures_mesh": 0.0, "parting_Ru1–O2_Å": 2.03, "forming_O2–H7_Å": 1.43, "bonded": "Ru to 2 Ru and 1 Si; O to 1 Ru and 1 Si (×2); H to 1 Ru"}, "after": {"eV_against_the_top_on_the_structures_mesh": -0.67, "parting_Ru1–O2_Å": 2.25, "forming_O2–H7_Å": 0.99, "bonded": "Ru to 2 Ru and 1 Si; O to 1 Ru and 1 Si (×2)"}}, "at_the_top": {"bonds_to_the_slab_Å": {"Ru1–Ru(s)": [2.47, 3.05], "Ru1–Si(s)": [2.9], "O4–Si(s)": [1.69], "O4–Ru(s)": [2.24], "O6–Si(s)": [1.75], "O6–Ru(s)": [2.27], "H7–Ru(s)": [1.91]}, "own_bonds_Å": {"Ru1–O2": 2.03, "O2–H3": 0.98, "Ru1–O4": 2.1, "Ru1–O5": 1.68, "Ru1–O6": 1.99}, "bader_charge_e": -2.06, "bader_charges_e": {"Ru1": 1.39, "O2": -1.0, "H3": 0.55, "O4": -1.28, "O5": -0.6, "O6": -1.24, "H7": 0.12}, "work_function_eV": {"clean": 5.14, "with_it": 5.3}, "d_band_centre_of_the_bonded_atoms_when_clean_eV": -1.33, "largest_move_of_a_slab_atom_Å": 0.31, "wavenumbers_cm-1": "1088i 75 99 137 142 168 219 286 316 334 398 448 454 500 511 594 722 823 909 1046 3588", "structure_Å": "Ru1 0.00 0.00 2.17; O2 1.99 -0.19 2.53; H3 2.14 -0.82 3.26; O4 -2.01 -0.11 1.56; O5 -0.38 1.14 3.35; O6 0.15 -1.89 1.55; H7 2.70 -0.78 1.45; Si(s) 1.15 -1.73 0.14; Ru(s) 0.30 0.81 -0.15; Ru(s) -1.39 -1.52 -0.08; Si(s) -2.40 0.91 0.27; Ru(s) 3.56 -1.54 -0.09"}}, "notes": ["RuO3* has no energy, as no state of it was found."], "run_times": ["a search for a fragment's poses with the learned potential PET-MAD (70 atoms): 483 s on 16 vCPUs (AMD EPYC).", "a search for a step's saddles with the learned potential PET-MAD (71 atoms): 3,505 s on 16 vCPUs (AMD EPYC).", "rev-vdW-DF2 search for a saddle and its ends in our DFT code, with the learned potential PET-MAD choosing the steps, 2 runs (71 atoms): 691 to 1,063 s each on 16 vCPUs (AMD EPYC).", "rev-vdW-DF2 relaxation of a slab in our DFT code (64 atoms): 22 s on 16 vCPUs (AMD EPYC).", "rev-vdW-DF2 single point on a slab in our DFT code, with a search for lower electronic states, 3 runs (64 to 71 atoms): 13 to 355 s each on 16 vCPUs (AMD EPYC).", "r²SCAN+rVV10 single point on a slab in our DFT code, with a search for lower electronic states, 2 runs (64 to 71 atoms): 57 to 148 s each on 16 vCPUs (AMD EPYC).", "optB88-vdW single point on a slab in our DFT code, with a search for lower electronic states, 2 runs (64 to 71 atoms): 25 to 42 s each on 16 vCPUs (AMD EPYC).", "RPBE single point on a slab in our DFT code, with a search for lower electronic states, 2 runs (64 to 71 atoms): 15 to 38 s each on 16 vCPUs (AMD EPYC).", "searches for saddles and their ends with a learned potential, and not DFT (71 atoms): 18 s on one shared H100.", "rev-vdW-DF2 force constants of an adsorbate by finite differences in our DFT code, 2 runs (71 atoms): 196 to 267 s each on 16 vCPUs (AMD EPYC)."]}